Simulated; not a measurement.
{"formula": "KNaLaNbO5", "space_group": "P4/nmm", "property": "point defect", "of": {"defect": "Mg on Na's site"}, "method": {"name": "HSE06 supercell at one k-point, with the atoms held where r²SCAN left them after a search in PBEsol, and corrected for its size", "program": "VASP 6.6.1, with our DFT code for the band gap and the permittivities, and pydefect 0.10.1 for the correction"}, "notes": ["Charges from +1 to −1 were calculated, in a supercell of 72 atoms whose images lie 11.6 Å apart. There, at one mean-value k-point, away from Γ, VASP relaxed twelve defect structures with PBEsol, and then, with r²SCAN, the best at each charge that the defect held. A relaxation stops, often at its first step in the second functional, once it is predicted to gain under 4 meV more in the first or 8 meV in the second, and that gain is counted. One that runs out of steps may have up to 50 meV left. The size correction (after Kumagai and Oba) uses a static permittivity of 13.7 to 13.9 by axis.", "Only the nearest neighbours are listed, so longer bonds may be left out.", "In such a compound of Nb, HSE06's gap may be too wide as well as too narrow, and the levels' depths err with it.", "The remaining notes are on the crystal's structure and ground state.", "In a wide-gap oxide of Ti, V, Nb, Ta, Mo or W, the gap in r²SCAN is typically 0 to 15% below the measured edge of absorption, by our tests."], "caution": "Some of these results are doubtful; see the notes after them.", "structure": {"origin_choice": 2, "cell": {"a": 5.796, "c": 8.271}, "sites": [["K", "2a", 0.75, 0.25, 0], ["Na", "2c", 0.25, 0.25, 0.2413], ["La", "2b", 0.75, 0.25, 0.5], ["Nb", "2c", 0.25, 0.25, 0.747], ["O", "2c", 0.25, 0.25, 0.9686], ["O", "8j", 0.0216, 0.0216, 0.6762]], "relaxed_in": "r²SCAN", "starting_structure": "a measured one from the Crystallography Open Database"}, "values": {"host_band_gap_eV": 5.07, "stable_charges": [1, 0], "further_charges_may_be_stable": true, "transition_levels": [{"charges": "+1/0", "above_valence_band_eV": null, "below_conduction_band_eV": null}]}, "ground_state": {"method": "r²SCAN", "program": "our DFT code", "energy_above_hull_meV_per_atom": 0, "magnetic_order": "none"}, "notes_on_the_results": {"notes": ["VASP then ran HSE06 on two of the defect's structures and on the perfect cell, with the atoms held. Those are the states that were stable in r²SCAN or might become so, and the hybrid hasn't tested any other charge. The valence-band top is the perfect cell's highest level, moved by r²SCAN's step from its k-point to the true top, and the gap of 5.1 eV is HSE06's by our DFT code.", "As the Fermi level rises through the gap, the defect's charge goes from +1 to 0. (+1/0) isn't settled: at a charge of 0, the study in r²SCAN, with self-interaction taken out, traps its electron, and the hybrid binds it less than that study does, and by under 0.6 eV if at all, on a structure from that study. It isn't known whether the defect can turn negative.", "Counting from the valence-band top, the study from r²SCAN's energies, in the same gap, has (+1/0) at 4.02 eV. That study's energy at a charge of 0 isn't plain r²SCAN's, whose self-interaction tends to spread a carrier. The trapped electron's energy is taken from its orbital, as calculated in the same structure without that carrier.", "At a charge of +1, it has 5 O at 2.06 to 2.15 Å, where Na had 5 O at 2.25 to 2.33 Å.", "With self-interaction taken out, the study in r²SCAN traps an electron 1.04 eV from the conduction-band bottom, at a charge of 0. Methods can differ by half an eV or more on such a carrier, even on one structure.", "Much of the conduction-band bottom lies on La, whose 4f levels r²SCAN misplaces, so the defect's levels are less sure than usual. At a charge of −1 the extra electrons spread widely from each of the search's usual starting structures that settled in PBEsol, whose conduction band lies too low. So four distorted starting structures were relaxed again at a k-point where that band lies 0.20 eV higher. The lowest structure that kept those electrons localised was relaxed in r²SCAN at the usual k-point, and kept them there too.", "These further numbers aren't settled. A state at a charge of 0 isn't counted, since a carrier is bound less than in r²SCAN with its self-interaction taken out. If it is counted, then by HSE06's own states, at +1 and 0, (+1/0) lies 0.41 eV below the conduction-band bottom.", "No starting structure put a second electron into the first one's distortion, so a state with two may lie lower than any here, which would deepen its level or add one."], "on_the_method": {"known_error": "Twenty donors' levels were 0.13 eV from measured ones on average, but the eight deeper than 0.1 eV were 0.3 off and the worst 1.2."}}, "run_times": {"this_property": ["Our DFT code, r²SCAN single point (18 atoms, 36 k-points): 7 s on 4 vCPUs (Intel Xeon 6975P-C).", "Our DFT code, HSE06 single point (18 atoms, 32 k-points): 42 s on 16 vCPUs (AMD EPYC).", "Our DFT code, r²SCAN single point with band energies (18 atoms, 64 k-points, bands at 4 k-points): 12 s on 4 vCPUs (AMD EPYC).", "Our DFT code, r²SCAN DFPT Γ-point phonons, permittivity and Born charges with their ground state (18 atoms, 36 k-points, further k-points of its own for the field's response): 37 s on 16 vCPUs (AMD EPYC).", "pydefect, finite-size charge corrections, 21 runs: 2 to 3 s each on 4 vCPUs, summing to 50 s.", "Its runs, timed or not, include those on the perfect crystal, and the semilocal search for the defect's structures."]}}